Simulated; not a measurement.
{"formula": "ZnSb", "space_group": "Pbca", "property": "relaxed structure and ground state", "method": {"name": "rVV10", "program": "VASP 6.6.1", "in_general": "The crystal is relaxed with density functional theory in VASP, a plane-wave PAW code, using rVV10, a nonlocal van der Waals functional, with spin. DFT starts from a learned potential's guess (PET-MAD or PET-OMat) where that lies near the starting structure, and from the starting structure too where the guess goes far. A few collinear magnetic orders are tried wherever a moment survives, and the relaxation keeps the starting symmetry unless such an order lowers it. All this is at 0 K, for perfectly ordered crystals, without zero-point energy, spin–orbit coupling or a Hubbard U. VASP gives the energies, forces and stresses, and our own optimiser moves the atoms and the cell, with the stress corrected for the finite cutoff."}, "values": {"volume_Å3_per_atom": 25.85, "density_g_per_cm3": 6.01, "formation_energy_eV_per_atom": -0.027, "band_gap_eV": 0.0, "magnetic_order": "none"}, "structure": {"cell": {"a": 6.377, "b": 7.858, "c": 8.254}, "sites": [["Zn", "8c", 0.0425, 0.107, 0.1261], ["Sb", "8c", 0.1407, 0.5834, 0.89]], "relaxed_in": "rVV10", "starting_structure": "a measured one from the Crystallography Open Database", "before_relaxation": {"space_group": "Pbca", "cell": {"a": 6.218, "b": 7.741, "c": 8.115}, "sites": [["Zn", "8c", 0.0461, 0.1115, 0.1327], ["Sb", "8c", 0.142, 0.5841, 0.8917]]}}, "measured": ["Measured at an unlisted temperature: a = 6.218 Å, b = 7.741 Å and c = 8.115 Å (Wyckoff, Crystal Structures, volume 1, 1963; COD 9008882). The relaxed volume is 5.9% larger. In the measured cell, the relaxed fractional coordinates put every atom within 0.07 Å of its measured place."], "notes_on_the_results": {"notes": ["Relaxed ZnSb: space group Pbca, 16 atoms in the primitive cell, 25.85 Å³ per atom, 6.01 g/cm³", "Neighbours: Zn has 4 Sb at 2.70 to 2.97 Å and 1 Zn at 2.73 Å. Sb has 4 Zn at 2.70 to 2.97 Å and 1 Sb at 2.87 Å.", "Formation energy: −0.027 eV per atom, from hcp Zn (space group P6_3/mmc) and rhombohedral Sb (space group R-3m).", "Magnetism: no moments survive from a start with parallel spins.", "Band gap (rVV10): none, as the valence and conduction bands overlap, by at least 0.07 eV. The density of states at the Fermi level, averaged over about 0.1 eV, is under 0.02 per eV per atom."]}, "run_times": {"this_calculation": ["VASP, rVV10 single point, 3 runs (16 atoms): from 1.7 min (48 k-points) to 2.4 min (64 k-points) on 32 vCPUs, summing to 5.9 min.", "The learned potential PET-OMat, finite-difference Hessian to precondition DFT's relaxation (16 atoms): 12 s on 4 vCPUs (Intel Xeon).", "VASP, rVV10 relaxation (16 atoms, 48 k-points, 4 steps): 5.2 min on 32 vCPUs (AMD EPYC).", "VASP, rVV10 single point with band energies (16 atoms, 48 k-points, bands at 319 k-points): 20 min on 32 vCPUs (Intel Xeon).", "Together these used 17 vCPU-hours."]}}